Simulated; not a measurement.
{"formula": "TlPbMn2Cl8", "space_group": "P-3", "property": "effective masses", "method": {"name": "r²SCAN+U+rVV10 without spin–orbit coupling or phonons, as the bare bands' conductivity masses, averaged over each edge's carriers at 300 K", "program": "The DFT code and BoltzTraP2 26.3.1"}, "notes": ["A carrier's mass is the harmonic mean over directions.", "The distance to the next band is the least at one k-point, among the states within 0.1 eV of the edge.", "A density-of-states mass is that of one band with both spins which would hold as many carriers.", "The moments are held in their order, which a real crystal may have lost at 300 K. Another order, even of nearly the same energy, can halve or double a heavy mass.", "These masses can depend strongly on the U, and with the same U two codes differed by a quarter in one of our tests. Real carriers in such a crystal may hop as small polarons, which are left out.", "The remaining notes are on the crystal's structure and ground state.", "In our tests on five chlorides and bromides, the gap in r²SCAN with a U was up to 1.5 eV too narrow.", "r²SCAN+U+rVV10 can choose the wrong magnetic order, or give one to a crystal that really has none."], "caution": "Some of these results are doubtful; see the notes after them.", "structure": {"cell": {"a": 6.416, "c": 9.315}, "sites": [["Tl", "1a", 0, 0, 0], ["Pb", "1b", 0, 0, 0.5], ["Mn", "2d", "1/3", "2/3", 0.2384], ["Cl", "2d", "1/3", "2/3", -0.0063], ["Cl", "6g", -0.0205, 0.3227, 0.3173]], "relaxed_in": "r²SCAN+U+rVV10 (U = 1.7 eV on Mn)", "starting_structure": "a calculated one from the Alexandria database"}, "values": {"electron_mass_mₑ": 0.46, "electron_masses_by_direction_mₑ": {"in the ab plane": 0.99, "along c": 0.22}, "electron_density_of_states_mass_mₑ": 0.32, "effective_density_of_conduction_states_at_300_K_per_cm3": 4.6e+18, "conduction_bottom_at": "Γ", "distance_to_the_next_conduction_band_of_its_spin_eV": 4.5, "distance_to_the_conduction_bottom_of_the_other_spin_eV": 4.02, "hole_mass_mₑ": 4.2, "hole_masses_by_direction_mₑ": {"in the ab plane": 5.2, "along c": 3.1}, "hole_density_of_states_mass_mₑ": 6.5, "effective_density_of_valence_states_at_300_K_per_cm3": 4.1e+20, "valence_top_at": "M", "distance_to_the_next_valence_band_of_its_spin_eV": 0.0, "distance_to_the_valence_top_of_the_other_spin_eV": 0.15}, "ground_state": {"method": "r²SCAN+U+rVV10", "program": "dft", "energy_above_hull_meV_per_atom": 148, "magnetic_order": "ferromagnetic"}, "notes_on_the_results": {"notes": ["The gap of these bands, 0.20 eV, is well under HSE06's, 0.60, but HSE06 can overstate the gaps of such compounds, so either may be the nearer.", "The real crystal may be a metal, without these band edges."], "on_the_method": {"known_error": "We have no test on magnets or on bands as narrow as its holes', whose masses depend strongly on the functional and the U, and whose real carriers often hop as small polarons."}}, "run_times": {"this_property": ["r²SCAN+U+rVV10 single point with band energies, 6 runs (12 atoms, 150 k-points, spin-polarised): from 20 s (bands at 38 k-points) to 65 s (bands at 320 k-points) on 16 vCPUs (Intel Xeon), summing to 3.9 min.", "BoltzTraP2, band interpolation and Boltzmann transport (12 atoms, 8 bands, 682 irreducible k-points): 21 s on 4 vCPUs (Intel Xeon).", "Together these used 64 vCPU-minutes."]}}